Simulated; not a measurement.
{"formula": "Mn3(AsO4)2", "space_group": "P2_1/c", "property": "surface energy and band edges", "of": {"face": "(0 1 0)", "terminations": ["O, with Mn at 0.22 Å beneath it as cut", "O, with MnAsO at 0.23 Å beneath it as cut"]}, "method": {"name": "r²SCAN+U (U = 1.7 eV on Mn) on a slab, with HSE06 for the band edges that are marked so", "program": "dft"}, "notes": ["The cut breaks 10.1 Mn–O (2.13 to 2.38 Å) and 2.0 As–O (1.69 Å) bonds per nm², for the two new faces together.", "The slab's two sides differ, so its energy and stress are their means, and any pair of numbers is in the order of the terminations.", "With a U, the d or f electrons at a face may have several states, and no other was sought.", "The slab is bare and stoichiometric. A learned potential (PET-OMat) chose its cut and starting positions, from which r²SCAN+U relaxed it, with its middle held.", "The remaining notes are on the crystal's structure and ground state.", "In our tests on oxides of divalent Mn or Ni, the gap in r²SCAN with a U was mostly too narrow, by up to 1.8 eV.", "r²SCAN+U can choose the wrong magnetic order, or give one to a crystal that really has none."], "caution": "Some of these results are doubtful; see the notes after them.", "structure": {"cell": {"a": 5.458, "b": 6.85, "c": 10.127, "beta": 115.96}, "sites": [["Mn", "2a", 0, 0, 0], ["Mn", "4e", 0.2745, 0.1477, 0.3773], ["As", "4e", 0.3476, 0.6582, 0.3052], ["O", "4e", 0.1174, 0.6997, 0.1302], ["O", "4e", 0.232, 0.0322, 0.8688], ["O", "4e", 0.3383, 0.1188, 0.1862], ["O", "4e", 0.3782, 0.6528, 0.9187]], "relaxed_in": "r²SCAN+U (U = 1.7 eV on Mn)", "starting_structure": "a measured one from the Crystallography Open Database", "slab": {"atoms": 78, "thickness_A": 20.6, "surface_cell": {"a": 5.46, "b": 9.16, "gamma": 96.4}}}, "values": {"mean_surface_energy_J_per_m2": null, "ionisation_energy_eV": null, "electron_affinity_eV": null}, "ground_state": {"method": "r²SCAN+U", "program": "dft", "energy_above_hull_meV_per_atom": 0, "magnetic_order": "ferrimagnetic", "kind_of_order_is_decided_in_this_method": false}, "notes_on_the_results": {"notes": ["The slab, or the cell that it's set against, may not have kept the crystal's state of spins and orbitals, since the slab has under a quarter of that cell's gap. So its figures are unreliable, and none is given as a value.", "The remaining notes are on the crystal's structure and ground state.", "The magnetic order is undecided, since the lowest states are too close to rank with confidence.", "The gap depends on the order: in r²SCAN+U and on the same k-points, another state, with opposed spins and no net moment, has a gap that is 0.21 eV wider."], "on_the_method": {"known_error": "None applies, since it gives no value."}}, "run_times": {"this_property": ["The learned potential PET-OMat, first guess at the structure, which DFT may not use (26 atoms): 11 s on 4 vCPUs (AMD EPYC).", "The learned potential PET-OMat, screening and relaxations of candidate slabs, 5 runs: from 9 s (at most 96 atoms) to 7.8 min (at most 96 atoms, 11 faces) on 16 vCPUs (AMD EPYC), summing to 22 min.", "r²SCAN+U relaxation in a fixed cell, 6 runs (spin-polarised, cell with vacuum): from 48 s (52 atoms, 6 k-points, 5 steps) to 4.5 min (78 atoms, 15 k-points, 8 steps) on 16 vCPUs (AMD EPYC), summing to 14 min.", "r²SCAN+U single point, 17 runs (spin-polarised): from 14 s (26 atoms, 48 k-points) to 12 min (78 atoms, 60 k-points, cell with vacuum) on 16 vCPUs (AMD EPYC), summing to 36 min.", "r²SCAN+U single point with band energies, 3 runs (spin-polarised, cell with vacuum): from 2.8 min (78 atoms, 8 k-points, bands at 22 k-points) to 8.2 min (182 atoms, 6 k-points, bands at 10 k-points) on 16 vCPUs (AMD EPYC), summing to 18 min.", "r²SCAN+U single point with band energies (26 atoms, 24 k-points, bands at 1 k-point, spin-polarised): 23 s on 4 vCPUs (AMD EPYC).", "HSE06 single point with band energies (26 atoms, 24 k-points, bands at 2 k-points, spin-polarised): 60 s on 16 vCPUs (AMD EPYC).", "HSE06 single point, 3 runs (spin-polarised, cell with vacuum): from 3.9 min (52 atoms, 6 k-points) to 9.2 min (130 atoms, 2 k-points) on 16 vCPUs (AMD EPYC), summing to 18 min.", "Together these used 29 vCPU-hours.", "These runs were for 4 cuts of its faces together."]}}